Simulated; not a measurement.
{"formula": "Pd5CuZn2", "space_group": "Pbam", "property": "plasma frequency and Fermi velocity", "method": {"name": "r²SCAN", "program": "The DFT code and BoltzTraP2 26.3.1", "known_error": "In our tests on 28 metals, its plasma frequencies missed the measured ones by 13% in the median and were mostly too high, most of all in the magnets Fe and FeSn, at 1.7 and 2.6 times the measured."}, "notes": ["BoltzTraP2 interpolated the bands from 1035 irreducible k-points. The sums over the Fermi surface are at 300 K, without spin–orbit coupling. The plasma frequency is Drude's, unscreened. All electrons are taken to have one mean free path λ, which isn't calculated. Correlations that make electrons heavier are left out."], "structure": {"cell": {"a": 5.285, "b": 10.214, "c": 4.173}, "sites": [["Pd", "2a", 0, 0, 0], ["Pd", "4g", 0.1321, 0.2633, 0], ["Pd", "4h", 0.1695, 0.6137, 0.5], ["Cu", "2c", 0, 0.5, 0], ["Zn", "4h", 0.1633, 0.87, 0.5]], "relaxed_in": "r²SCAN", "starting_structure": "a calculated one from the Alexandria database"}, "values": {"plasma_frequency_eV": 4.04, "rms_fermi_velocity_1e5_m_per_s": 4.76, "resistivity_times_mean_free_path_1e-16_ohm_m2": 16.0, "lowest_plasma_frequency_eV": 3.29, "highest_plasma_frequency_eV": 4.44, "resistivity_times_mean_free_path_along_best_axis_1e-16_ohm_m2": 13.7, "resistivity_times_mean_free_path_along_worst_axis_1e-16_ohm_m2": 21.0}, "ground_state": {"method": "r²SCAN", "program": "dft", "energy_above_hull_meV_per_atom": 32, "magnetic_order": "none"}, "notes_on_the_results": {"notes": ["The plasma frequency is 4.44 eV along a, 4.31 along b and 3.29 along c, with a root mean square of 4.04. On their own k-mesh, these sums have 0.39 states per eV and atom at the Fermi level.", "The resistivity times λ is 13.7 × 10⁻¹⁶ Ω m² along a, 15.0 along b and 21.0 along c, with a harmonic mean of 16.0."]}, "run_times": {"this_property": ["r²SCAN single point with band energies, 8 runs (16 atoms, 210 k-points): from 22 s (bands at 72 k-points) to 68 s (bands at 320 k-points) on 16 vCPUs (Intel Xeon), summing to 6.4 min.", "BoltzTraP2, band interpolation and Boltzmann transport, 4 runs (16 atoms, 10 bands): from 7 s (72 irreducible k-points) to 14 s (1,035 irreducible k-points) on 4 vCPUs (AMD EPYC), summing to 38 s.", "Together these used 1.8 vCPU-hours."]}}